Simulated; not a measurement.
{"formula": "C8H10MnN12", "space_group": "P-1", "property": "effective masses", "method": {"name": "r²SCAN+rVV10 without spin–orbit coupling or phonons, as the bare bands' conductivity masses, averaged over each edge's carriers at 300 K", "program": "The DFT code and BoltzTraP2 26.3.1", "known_error": "We have no test on magnets or on bands as narrow as its holes', whose masses depend strongly on the functional, and whose real carriers often hop as small polarons."}, "notes": ["A carrier's mass is the harmonic mean over directions.", "The distance to the next band is the least at one k-point, among the states within 0.1 eV of the edge.", "A density-of-states mass is that of one band with both spins which would hold as many carriers.", "The moments are held in their order, which a real crystal may have lost at 300 K. Another order, even of nearly the same energy, can halve or double a heavy mass.", "Values are capped at 50 mₑ. A heavier mass is only rough, and the interpolation's noise can make it far too light.", "Coordinates of k are in the reciprocal axes of the conventional cell.", "The remaining notes are on the crystal's structure and ground state.", "r²SCAN makes azides too stable beside N₂. So an azide can seem stable though the real one would release energy by giving off N₂.", "Without a U, the gap in r²SCAN+rVV10 of a compound with moments on an open d shell can be several times too narrow.", "r²SCAN+rVV10 can choose the wrong magnetic order, or give one to a crystal that really has none."], "caution": "Some of these results are doubtful; see the notes after them.", "values": {"electron_mass_mₑ": 2.2, "electron_masses_by_direction_mₑ": {"at 3° from [111]": 1.2, "at 6° from a": 2.1, "at 24° from [01−1]": 11}, "electron_density_of_states_mass_mₑ": 1.6, "effective_density_of_conduction_states_at_300_K_per_cm3": 5.1e+19, "conduction_bottom_at": "zone-boundary point k = (0.5, 0, −0.5)", "distance_to_the_next_conduction_band_of_its_spin_eV": 0.15, "distance_to_the_conduction_bottom_of_the_other_spin_eV": 0.16, "hole_mass_mₑ": 5.1, "hole_masses_by_direction_mₑ": {"along a": 1.7, "at 8° from b": "over 50", "normal to the ab plane": "over 50"}, "hole_density_of_states_mass_mₑ": 5.0, "effective_density_of_valence_states_at_300_K_per_cm3": 2.8e+20, "valence_top_at": "zone-boundary point k = (0, 0.5, −0.5)", "distance_to_the_next_valence_band_of_its_spin_eV": 0.14, "distance_to_the_valence_top_of_the_other_spin_eV": 1.21}, "structure": {"cell": {"a": 3.43, "b": 7.633, "c": 12.36, "alpha": 102.11, "beta": 97.06, "gamma": 97.99}, "sites": [["Mn", "1a", 0, 0, 0], ["C", "2i", 0.0245, 0.2989, 0.2138], ["C", "2i", 0.0487, 0.3871, 0.3281], ["C", "2i", 0.1853, 0.0431, 0.265], ["C", "2i", 0.2115, 0.1305, 0.376], ["N", "2i", 0.02, 0.4411, 0.6434], ["N", "2i", 0.0908, 0.1308, 0.1838], ["N", "2i", 0.1444, 0.3001, 0.4088], ["N", "2i", 0.4597, 0.8297, 0.0286], ["N", "2i", 0.4654, 0.3858, 0.8628], ["N", "2i", 0.4952, 0.7194, 0.0837], ["H", "2i", 0.0549, 0.6317, 0.8515], ["H", "2i", 0.07, 0.3938, 0.5632], ["H", "2i", 0.1601, 0.3931, 0.7053], ["H", "2i", 0.2396, 0.9051, 0.2404], ["H", "2i", 0.2883, 0.061, 0.4419]], "relaxed_in": "r²SCAN+rVV10", "starting_structure": "a measured one from the Crystallography Open Database"}, "ground_state": {"method": "r²SCAN+rVV10", "program": "dft", "energy_above_hull_meV_per_atom": 242, "magnetic_order": "ferromagnetic", "kind_of_order_is_decided_in_this_method": false}, "notes_on_the_results": {"notes": ["Holes, whose edge lies at the zone-boundary point k = (0, 0.5, −0.5): 1.74 mₑ along a, 140 at 8° from b and 260 normal to the ab plane, with a harmonic mean of 5.12. Their density-of-states mass, that of one band with both spins which would hold as many carriers as all their valleys do, is 5.00 mₑ. At the edge's own wavevector, the next band of its spin lies 0.26 eV lower. Among the states within 0.1 eV of the edge, that vertical distance falls to about 0.14 eV. The other spin's edge lies about 1.21 eV lower.", "The gap of these bands, 1.29 eV, is well under HSE06's, 2.48, so their edges may be other states than the real ones, or have other shapes.", "The remaining notes are on the crystal's structure and ground state.", "The magnetic order is undecided, since the lowest states are too close to rank with confidence."]}, "run_times": {"this_property": ["r²SCAN+rVV10 single point with band energies, 5 runs (31 atoms, 144 k-points, spin-polarised): from 29 s (bands at 91 k-points) to 50 s (bands at 320 k-points) on 16 vCPUs (AMD EPYC), summing to 3.4 min.", "BoltzTraP2, band interpolation and Boltzmann transport (31 atoms, 6 bands, 609 irreducible k-points): 9 s on 4 vCPUs (AMD EPYC).", "Together these used 55 vCPU-minutes."]}}